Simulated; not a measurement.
{"formula": "MgCdS2", "space_group": "C2/m", "property": "band gap under pressure", "method": {"name": "r²SCAN, from cells of slightly less and more volume with the shape and atoms relaxed, at 0 K", "program": "dft", "known_error": "In our tests of r²SCAN on nine mostly stiff crystals without moments, the gap's dE/d ln V was on average 1.0 eV from the measured one and its dE/dP 7 meV per GPa, though a soft crystal's error per GPa can be many times that."}, "notes": ["The remaining notes are on the crystal's structure and ground state.", "The gap in r²SCAN is typically 20 to 30% too narrow, by our tests."], "caution": "Some of these results are doubtful; see the notes after them.", "structure": {"cell": {"a": 12.523, "b": 3.773, "c": 6.55, "beta": 100.03}, "sites": [["Mg", "4i", 0.1222, 0, 0.3748], ["Cd", "4i", 0.3718, 0, 0.1247], ["S", "2a", 0, 0, 0], ["S", "2d", 0, 0.5, 0.5], ["S", "4i", 0.254, 0, 0.7371]], "relaxed_in": "r²SCAN", "starting_structure": "a calculated one from the Alexandria database"}, "values": {"gap_slope_with_pressure_meV_per_GPa": 5.5, "gap_slope_with_log_volume_eV": -0.44, "least_direct_gap_slope_with_log_volume_eV": -1.03, "hydrostatic_bulk_modulus_GPa": 80.5}, "ground_state": {"method": "r²SCAN", "program": "dft", "energy_above_hull_meV_per_atom": 61, "band_gap_eV": 1.51, "magnetic_order": "none"}, "notes_on_the_results": {"notes": ["With 2% less and more volume (steps of 0.02 in ln V), and the shape and atoms relaxed, the pressure changes by +1.68 and −1.54 GPa, which is a bulk modulus of 80.5 GPa. Each 1% of volume changes a by 0.33%, b by 0.34% and c by 0.33%, and the angles too.", "The r²SCAN gap changes by +8 meV when squeezed and by −10 meV when stretched, so dE/d ln V is −0.44 eV and dE/dP is 5.5 meV per GPa.", "The least direct gap changes by +20 meV when squeezed and by −21 meV when stretched, so its dE/d ln V is −1.03 eV and its dE/dP is 12.8 meV per GPa.", "A slope of under 1 eV in the volume is within the method's error, so even its sign is unsure.", "The remaining notes are on the crystal's structure and ground state.", "Another structure of this formula, one built by analogy in space group P-4m2, lies 43 meV per atom below the crystal."]}, "run_times": {"this_property": ["r²SCAN relaxation in a fixed cell, 7 runs (8 atoms, 270 k-points): from 4 s to 9 s (both of those: 3 steps) on 16 vCPUs, summing to 38 s.", "r²SCAN single point with band energies, 3 runs (8 atoms, 72 k-points, bands at 43 k-points): 4 to 5 s each on 4 vCPUs (AMD EPYC), summing to 13 s.", "Together these used 11 vCPU-minutes."]}}